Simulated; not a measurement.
{"formula": "CoAs3", "space_group": "Im-3", "property": "self-trapping of a carrier as a small polaron", "of": {"carrier": "hole"}, "method": {"name": "r²SCAN supercell at one k-point, searched from several distortions in PBEsol, with the carrier's self-interaction avoided by taking its energy from an orbital of the distorted, neutral cell and its forces from a run with a twentieth of it", "program": "VASP 6.6.1, with our DFT code for the permittivities", "known_error": "In 34 cases in oxides and halides, of which only three were free holes, it agreed with measurement on whether a carrier traps itself."}, "caution": "The crystal's structure or ground state is in some doubt; see the notes after the results.", "structure": {"cell": {"a": 8.2}, "sites": [["Co", "8c", 0.25, 0.25, 0.25], ["As", "24g", 0, 0.1507, 0.3417]], "relaxed_in": "r²SCAN", "starting_structure": "a measured one from the Crystallography Open Database"}, "values": {"trapping_energy_eV": 0.0}, "ground_state": {"method": "r²SCAN", "program": "our DFT code", "energy_above_hull_meV_per_atom": 0, "magnetic_order": "none"}, "notes_on_the_results": {"notes": ["The supercell has 64 atoms, and its images lie 11.6 Å apart. In that cell, at one mean-value k-point, away from Γ, VASP relaxed six starting distortions with PBEsol, in which none bound the hole, and then the likeliest of them with r²SCAN. In r²SCAN, at that k-point, the undistorted cell's highest filled orbital is 50% on Co and 50% on As, counting only what lies within spheres about the atoms.", "No self-trapped hole was found. From the likeliest starting structure it spread too far to count as localised in both functionals, even when the forces that it exerts on the atoms were artificially increased. So the trapping energy is given as 0. A large polaron, wider than the cell, isn't ruled out.", "A starting distortion around a single atom was calculated for As and Co. Co is kept low-spin, though a hole may really make it high-spin.", "The remaining notes are on the crystal's structure and ground state.", "In r²SCAN, a gap as narrow as this crystal's is often half the real one, or less."]}, "run_times": {"this_property": ["Our DFT code, r²SCAN single point (16 atoms, 32 k-points): 14 s on 4 vCPUs (Intel Xeon Platinum 8175M).", "Our DFT code, r²SCAN DFPT permittivity and Born charges with their ground state (16 atoms, 3×3×3 k-mesh): 26 min on 4 vCPUs (Intel Xeon 6975P-C).", "Our DFT code, r²SCAN DFPT Γ-point phonons with their ground state (16 atoms, 3×3×3 k-mesh): 93 min on 4 vCPUs (Intel Xeon Platinum 8124M)."]}}